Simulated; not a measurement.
{"formula": "TiTa4Nb5", "space_group": "P4/mmm", "property": "Bader charges", "method": {"name": "r²SCAN, with Bader's analysis of the density", "program": "our DFT code", "known_error": "In our tests on over 100 crystals, our DFT code's and VASP's mean charges of an element differed by 0.01 e in the median, and by about 0.3 e at most, in perchlorates, where our DFT code's match a calculation with all the electrons."}, "notes": ["Sites are numbered by element in the order of the structure's list, and are given only where an element's atoms differ by 0.05 e or more.", "A Bader charge is not an oxidation state: in a salt it's usually smaller, and in an alloy it also counts how the atoms share the space.", "Our own script averages the atoms' charges, and gives any maximum of the density on a bond between two like atoms of a non-metal or metalloid to those atoms.", "Electrons between the atoms, as in an electride, count as an atom's unless the density has a maximum there.", "The values leave out spin–orbit coupling.", "The remaining notes are on the crystal's structure and ground state.", "r²SCAN can give a metal moments that are too large, or that the real one lacks, and can choose the wrong order."], "values": {"mean_charges_e": {"Ti": 0.78, "Ta": -0.13, "Nb": -0.05}, "charges_of_unlike_sites_e": {"Ta1": -0.17, "Ta2": -0.09, "Nb1": 0.1, "Nb2": -0.28, "Nb3": 0.11}, "mean_basin_volumes_Å3": {"Ti": 12.8, "Ta": 18.9, "Nb": 18.2}}, "structure": {"cell": {"a": 3.309, "c": 16.41}, "sites": [["Ti", "1a", 0, 0, 0], ["Ta", "2g", 0, 0, 0.1988], ["Ta", "2g", 0, 0, 0.4001], ["Nb", "1d", 0.5, 0.5, 0.5], ["Nb", "2h", 0.5, 0.5, 0.1005], ["Nb", "2h", 0.5, 0.5, 0.2987]], "relaxed_in": "r²SCAN", "starting_structure": "a calculated one from the Alexandria database"}, "ground_state": {"method": "r²SCAN", "program": "our DFT code", "energy_above_hull_meV_per_atom": 28, "magnetic_order": "antiferromagnetic"}, "run_times": {"this_property": ["Our DFT code, r²SCAN single point with Bader charges (20 atoms, 256 k-points, spin-polarised): 63 s on 16 vCPUs (AMD EPYC)."]}}